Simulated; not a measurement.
{"material": "amorphous SiO₂/largely crystalline HfO₂ with an oxide layer of Ce, at 3.6×10¹⁴ cations/cm²", "family": "thinner and thicker dipole layers between amorphous silica and largely crystalline hafnia", "design": {"dopant": "Ce", "codopant": null, "share": 50, "cations": 4}, "added_cations_1e14_per_cm2": {"Ce": 3.63}, "method": "Learned potentials made this structure. NEP89 quenched the two films, and PET-MAD relaxed them, and then, with every mass set to 25 u, melted the middle of the stack at 5000 K, held it at 3200 K for 4.5 ps, cooled it to 1400 K in 9 ps and then to 100 K, and relaxed it. r²SCAN at 500 eV (PAW, Γ point, dipole correction) then relaxed it for up to 12 steps, towards 0.12 eV/Å. Atoms tagged 0 stayed where the potentials put them, and those tagged 2 moved as one body. The undoped stacks' and crystalline oxides' values were calculated beforehand in the DFT code, with the same PAW files. A threshold shift is the vacuum step of a blank, which is the same stack with a layer of HfO₂, less this stack's. The blank's layer has as many cations as this one. What HSE06 adds to the blank is taken from a blank with eight. No cell was tested for whether bonds still join the silica to the hafnia.", "check_against_measurements": "At this dose the method failed its check. With La, Al and Y, mean shifts from the blank were 0.165 V off, where predicting no shift gives 0.166, though the three came out in the measured order. From the stack with no layer, which wasn't the check's zero, they were 0.05 V off. The measured values were interpolated or scaled from other doses, and the other elements and quantities are unchecked at this one. No measured shift was compared for Ce.", "limits": "There is no silicon channel, gate metal or fixed charge, and the layer was put at the interface by hand. The potentials have no explicit long-range electrostatics. PET-MAD's energies favour large dipoles more than r²SCAN's do, so it probably exaggerates differences between layers. The slab's free faces can set its gap. The melt's height is fixed by an assumed volume for each oxide, which the added thickness mostly repeats.", "note": "This is one small glass. Its step scatters from glass to glass by 0.6 to 1.2 V, depending on the layer, so only the mean of many is a prediction. A state's shares are as the DFT code divides it among the atoms, and another division would give other shares.", "zero_of_the_shifts": "The blank only adds HfO₂ to HfO₂, which should shift nothing, yet its vacuum step lies 0.21 ± 0.05 V from that of the stack with no layer, for an unknown cause. So the zero of these shifts is unsure by about that much, and those from the blank were mostly more negative than the measured ones.", "threshold_shift_of_all_cells_V": {"mean": -0.343, "standard_error": 0.061, "cells": 125, "mean_from_the_stack_with_no_layer": -0.133}, "r2SCAN": {"vacuum_step_hafnia_less_silica_eV": -0.617, "slab_gap_eV": 0.914, "highest_filled_state_shares": {"O": 0.94, "Si": 0.0, "Hf": 0.05, "Ce": 0.01}, "lowest_empty_state_shares": {"O": 0.04, "Si": 0.0, "Hf": 0.0, "Ce": 0.96}, "threshold_shift_V": -0.764, "largest_force_left_eV_per_angstrom": 1.156, "dopants": {"Ce": {"effective_coordination_number": 4.41, "oxygen_bond_angstrom": 2.215, "share_of_its_oxygens_on_Si": 0.44, "share_of_its_oxygens_on_Hf": 0.61}}, "Si_O_Si_bridges": 43, "oxygens_on_one_Si": 10, "O_O_bonds": 0}, "structure_from_the_learned_potentials": {"cell_angstrom": [10.5, 10.5, 28.0], "elements": "O O Si O O O O O O O Si O O O Si Si O O Si Si O O Si Si O O Si O Si Si O Si Si Si Si Si O Si Si O Si O Si O O O O O Si O O O O O O Si O O O O O O O Si O O Si O O O O O Hf O O Hf O O O O O Hf Hf Hf O Hf O O O O Hf O O O Hf O O Hf Hf O O O O O O O Hf O O O Hf Hf Hf O O O O O O O O Hf O O O Hf Hf Hf O Hf O Hf O O Hf O O O O Hf Hf Hf O O O Ce Ce O O O O O Ce O Ce O", "tags": "010111010010110100001001011111000111000000000101000011110111110111111000211212212211112222212211112211211212211121122121221121121222211211221221111111111111", "positions_angstrom": [[8.918, 8.432, 8.307], [3.571, 0.335, 12.159], [9.775, 1.052, 7.073], [8.137, 10.104, 10.053], [9.574, 7.477, 10.62], [5.82, 0.466, 10.945], [4.837, 8.443, 7.905], [9.368, 6.535, 13.114], [6.283, 1.078, 8.521], [0.777, 1.049, 6.486], [6.221, 7.78, 12.018], [5.702, 6.305, 5.476], [0.47, 0.78, 11.208], [4.788, 6.391, 9.842], [7.134, 6.383, 6.349], [0.805, 1.626, 12.573], [3.78, 4.45, 5.222], [2.109, 9.531, 5.361], [1.842, 8.138, 6.202], [5.511, 2.351, 7.875], [6.616, 8.116, 13.556], [2.535, 3.349, 7.175], [4.111, 5.93, 5.872], [7.896, 3.858, 10.286], [6.579, 3.515, 7.652], [6.641, 5.384, 14.793], [0.428, 1.596, 9.799], [4.206, 4.292, 11.734], [6.901, 4.055, 15.679], [8.473, 8.482, 9.892], [4.159, 5.885, 7.496], [8.142, 3.76, 7.374], [2.794, 3.078, 8.744], [3.111, 0.022, 13.7], [1.2, 4.029, 10.906], [9.647, 6.128, 11.595], [8.94, 2.442, 6.774], [2.239, 0.499, 6.059], [9.228, 8.556, 6.716], [8.087, 7.658, 5.947], [5.133, 6.892, 8.339], [8.111, 5.044, 6.349], [3.501, 2.99, 5.911], [4.367, 2.756, 8.944], [4.866, 2.257, 6.401], [0.018, 3.107, 10.264], [2.849, 6.98, 5.553], [6.36, 4.347, 10.29], [3.508, 9.333, 8.234], [3.264, 0.193, 7.34], [6.653, 6.576, 7.891], [2.259, 8.384, 7.771], [7.136, 7.903, 10.662], [9.088, 2.851, 18.603], [0.642, 5.436, 11.43], [4.489, 10.063, 11.094], [0.204, 7.961, 6.259], [2.302, 4.268, 9.731], [7.786, 2.217, 10.488], [5.8, 6.218, 12.167], [4.877, 8.629, 11.689], [1.596, 0.681, 13.642], [8.663, 4.085, 8.885], [7.064, 0.839, 9.979], [3.61, 9.82, 9.755], [8.624, 4.888, 11.292], [5.238, 5.277, 10.97], [1.919, 1.766, 9.185], [4.047, 1.054, 14.567], [9.102, 10.183, 6.464], [2.8, 1.732, 5.128], [9.939, 0.973, 8.693], [10.301, 8.086, 22.445], [5.088, 0.065, 19.305], [6.75, 1.517, 17.69], [6.8, 2.838, 22.448], [2.805, 9.811, 16.718], [1.553, 4.131, 22.819], [3.3, 1.363, 21.058], [10.031, 6.582, 17.744], [10.299, 9.338, 20.862], [3.301, 2.837, 22.445], [3.284, 9.763, 18.645], [10.18, 8.199, 18.849], [1.86, 8.081, 18.706], [10.346, 4.53, 18.581], [8.551, 1.692, 22.872], [3.3, 6.614, 21.06], [6.802, 6.613, 21.059], [8.549, 9.381, 22.82], [8.551, 5.501, 21.347], [3.198, 6.951, 16.483], [10.302, 6.615, 21.056], [1.55, 1.69, 22.87], [5.115, 1.175, 16.383], [3.055, 9.004, 14.19], [0.926, 6.613, 15.128], [10.377, 1.159, 18.411], [3.301, 8.087, 22.447], [5.05, 1.691, 22.871], [8.349, 5.295, 19.241], [10.084, 2.266, 13.362], [10.3, 1.364, 21.059], [6.777, 4.467, 17.302], [3.625, 1.53, 17.622], [5.051, 6.941, 22.872], [2.185, 5.21, 15.807], [6.8, 9.336, 20.863], [10.3, 4.088, 20.865], [5.11, 5.731, 19.24], [6.836, 6.495, 18.476], [6.821, 9.975, 18.485], [6.802, 8.086, 22.446], [5.883, 9.881, 16.67], [3.824, 5.259, 14.518], [5.046, 4.132, 22.82], [8.547, 4.133, 22.822], [3.231, 4.593, 17.493], [6.801, 1.364, 21.06], [6.667, 7.126, 16.607], [8.553, 6.94, 22.872], [5.05, 0.25, 21.347], [1.154, 2.819, 18.766], [1.579, 0.27, 19.292], [3.3, 4.087, 20.862], [10.32, 2.905, 15.266], [7.01, 3.162, 18.848], [1.549, 0.251, 21.344], [9.637, 8.501, 15.302], [5.05, 5.501, 21.347], [5.05, 9.381, 22.82], [8.549, 0.252, 21.347], [6.8, 4.086, 20.864], [7.957, 8.175, 18.757], [3.302, 6.586, 18.508], [1.549, 9.382, 22.818], [0.367, 4.39, 16.602], [8.6, 0.266, 19.231], [3.301, 9.336, 20.862], [10.301, 2.837, 22.448], [3.212, 3.108, 18.814], [1.55, 5.501, 21.347], [1.549, 6.941, 22.872], [5.766, 2.913, 15.349], [8.453, 3.654, 15.4], [5.273, 7.133, 15.034], [9.092, 6.675, 15.209], [10.408, 9.606, 17.606], [10.448, 1.439, 16.456], [4.588, 8.134, 18.561], [5.118, 2.952, 19.285], [1.893, 3.466, 14.738], [1.406, 8.66, 15.863], [1.773, 2.952, 12.067], [3.802, 3.358, 13.606], [1.584, 5.457, 19.29]]}, "structure_after_r2SCAN": {"cell_angstrom": [10.5, 10.5, 28.0], "elements": "O O Si O O O O O O O Si O O O Si Si O O Si Si O O Si Si O O Si O Si Si O Si Si Si Si Si O Si Si O Si O Si O O O O O Si O O O O O O Si O O O O O O O Si O O Si O O O O O Hf O O Hf O O O O O Hf Hf Hf O Hf O O O O Hf O O O Hf O O Hf Hf O O O O O O O Hf O O O Hf Hf Hf O O O O O O O O Hf O O O Hf Hf Hf O Hf O Hf O O Hf O O O O Hf Hf Hf O O O Ce Ce O O O O O Ce O Ce O", "tags": "010111010010110100001001011111000111000000000101000011110111110111111000211212212211112222212211112211211212211121122121221121121222211211221221111111111111", "positions_angstrom": [[8.918, 8.432, 8.307], [3.458, 0.652, 11.934], [9.775, 1.052, 7.073], [8.197, 10.217, 10.051], [9.296, 7.596, 10.835], [5.823, 0.443, 10.939], [4.837, 8.443, 7.905], [9.474, 6.269, 13.289], [6.283, 1.078, 8.521], [0.777, 1.049, 6.486], [6.317, 8.009, 11.887], [5.702, 6.305, 5.476], [0.275, 1.088, 11.284], [4.746, 6.521, 9.843], [7.134, 6.383, 6.349], [0.568, 2.077, 12.569], [3.78, 4.45, 5.222], [2.109, 9.531, 5.361], [1.842, 8.138, 6.202], [5.511, 2.351, 7.875], [7.094, 8.521, 13.188], [2.535, 3.349, 7.175], [4.111, 5.93, 5.872], [7.83, 3.913, 10.266], [6.579, 3.515, 7.652], [5.88, 6.48, 14.612], [0.384, 1.701, 9.786], [4.066, 4.775, 11.751], [6.286, 5.198, 15.491], [8.387, 8.59, 9.852], [4.159, 5.885, 7.496], [8.142, 3.76, 7.374], [2.794, 3.078, 8.744], [3.061, 0.815, 13.489], [1.151, 4.227, 10.737], [9.561, 6.167, 11.666], [8.94, 2.442, 6.774], [2.239, 0.499, 6.059], [9.228, 8.556, 6.716], [8.087, 7.658, 5.947], [5.133, 6.892, 8.339], [8.111, 5.044, 6.349], [3.501, 2.99, 5.911], [4.367, 2.756, 8.944], [4.866, 2.257, 6.401], [0.029, 3.263, 10.083], [2.849, 6.98, 5.553], [6.285, 4.395, 10.285], [3.508, 9.333, 8.234], [3.264, 0.193, 7.34], [6.653, 6.576, 7.891], [2.259, 8.384, 7.771], [6.883, 8.167, 10.347], [8.483, 4.307, 18.343], [0.575, 5.649, 11.2], [4.429, 10.154, 11.126], [0.204, 7.961, 6.259], [2.328, 4.354, 9.635], [7.722, 2.282, 10.496], [6.086, 6.411, 12.02], [4.838, 8.79, 11.956], [1.437, 1.124, 13.591], [8.663, 4.085, 8.885], [7.051, 0.881, 9.988], [3.621, 9.744, 9.783], [8.576, 4.92, 11.282], [5.295, 5.479, 10.958], [1.911, 1.788, 9.231], [3.778, 2.115, 14.142], [9.102, 10.183, 6.464], [2.8, 1.732, 5.128], [9.939, 0.973, 8.693], [9.714, 9.607, 22.1], [4.474, 1.498, 18.947], [6.114, 2.843, 17.403], [6.214, 4.359, 22.102], [2.457, 11.187, 16.335], [0.967, 5.652, 22.474], [2.714, 2.884, 20.713], [9.509, 8.15, 17.207], [9.712, 10.858, 20.516], [2.714, 4.357, 22.1], [2.703, 11.129, 18.337], [9.538, 9.612, 18.511], [1.286, 9.546, 18.261], [9.758, 5.964, 18.21], [7.964, 3.213, 22.527], [2.714, 8.134, 20.715], [6.215, 8.134, 20.714], [7.962, 10.902, 22.474], [7.964, 7.021, 21.002], [2.678, 8.218, 16.22], [9.715, 8.136, 20.711], [0.963, 3.211, 22.525], [4.532, 2.296, 16.122], [3.348, 9.918, 14.178], [0.526, 8.059, 14.771], [9.791, 2.646, 18.094], [2.714, 9.608, 22.102], [4.463, 3.211, 22.526], [7.905, 6.884, 18.896], [9.874, 2.827, 13.275], [9.713, 2.885, 20.714], [6.243, 5.706, 17.076], [3.04, 2.979, 17.202], [4.464, 8.461, 22.526], [1.59, 6.538, 15.503], [6.213, 10.857, 20.518], [9.713, 5.608, 20.52], [4.546, 7.117, 18.893], [6.288, 7.872, 18.164], [6.262, 11.346, 18.247], [6.215, 9.606, 22.101], [5.472, 11.096, 16.434], [3.243, 6.492, 14.259], [4.46, 5.652, 22.475], [7.96, 5.654, 22.476], [2.574, 5.93, 17.24], [6.214, 2.884, 20.715], [6.227, 8.376, 16.28], [7.966, 8.461, 22.527], [4.464, 1.771, 21.002], [0.534, 4.317, 18.463], [1.042, 1.785, 18.928], [2.714, 5.608, 20.516], [9.691, 4.276, 14.781], [6.375, 4.394, 18.613], [0.962, 1.772, 20.999], [9.275, 9.842, 14.787], [4.464, 7.022, 21.002], [4.463, 10.902, 22.475], [7.962, 1.773, 21.001], [6.213, 5.606, 20.518], [7.401, 9.584, 18.468], [2.724, 7.945, 18.217], [0.962, 10.902, 22.472], [-0.328, 5.826, 16.169], [8.015, 1.735, 18.907], [2.714, 10.856, 20.517], [9.714, 4.358, 22.102], [2.619, 4.398, 18.507], [0.963, 7.022, 21.002], [0.962, 8.461, 22.527], [5.096, 4.093, 15.203], [7.749, 4.683, 15.081], [4.705, 8.259, 14.788], [8.694, 7.987, 14.788], [9.817, 11.046, 17.286], [9.919, 2.997, 16.172], [3.995, 9.511, 18.3], [4.489, 4.287, 19.093], [1.316, 4.744, 14.456], [0.833, 10.031, 15.724], [1.641, 3.288, 12.038], [3.299, 4.445, 13.612], [0.901, 7.017, 18.936]]}, "run_times": ["melt and quench of 2 cells with the learned potential PET-MAD, 64 runs (156 atoms): 2,606 to 5,207 s each on 4 vCPUs (AMD EPYC, Intel Xeon).", "r²SCAN relaxation, 128 runs (156 atoms): 310 to 4,120 s each on 16 vCPUs (AMD EPYC, Intel Xeon).", "HSE06 single point, 4 runs (156 atoms): 414 to 1,351 s each on 16 vCPUs (AMD EPYC)."]}